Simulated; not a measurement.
{"formula": "CaLa2PdPt2Sn3", "space_group": "Amm2", "property": "Bader charges", "method": {"name": "r²SCAN, with Bader's analysis of the density", "program": "our DFT code", "known_error": "In our tests on over 100 crystals, our DFT code's and VASP's mean charges of an element differed by 0.01 e in the median, and by about 0.3 e at most, in perchlorates, where our DFT code's match a calculation with all the electrons."}, "notes": ["A Bader charge is not an oxidation state: in a salt it's usually smaller, and in an alloy it also counts how the atoms share the space.", "Our own script averages the atoms' charges, and gives any maximum of the density on a bond between two like atoms of a non-metal or metalloid to those atoms.", "Electrons between the atoms, as in an electride, count as an atom's unless the density has a maximum there.", "The values leave out spin–orbit coupling."], "structure": {"cell": {"a": 4.194, "b": 13.211, "c": 7.578}, "sites": [["Ca", "2a", 0, 0, 0], ["La", "4d", 0, 0.2088, 0.3793], ["Pd", "2a", 0, 0, 0.5893], ["Pt", "4e", 0.5, 0.1685, 0.0931], ["Sn", "2b", 0.5, 0, 0.3332], ["Sn", "4e", 0.5, 0.121, 0.7185]], "relaxed_in": "r²SCAN", "starting_structure": "a calculated one from the Open Quantum Materials Database"}, "values": {"mean_charges_e": {"Ca": 1.39, "La": 1.51, "Pd": -0.98, "Pt": -1.55, "Sn": -0.11}, "mean_basin_volumes_Å3": {"Ca": 13.7, "La": 21.3, "Pd": 21.9, "Pt": 28.6, "Sn": 24.9}}, "ground_state": {"method": "r²SCAN", "program": "our DFT code", "energy_above_hull_meV_per_atom": 7, "magnetic_order": "none"}, "run_times": {"this_property": ["Our DFT code, r²SCAN single point with Bader charges (9 atoms, 480 k-points): 66 s on 4 vCPUs (AMD EPYC)."]}}